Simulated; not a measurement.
{"formula": "LuH2", "space_group": "Fm-3m", "property": "relaxed structure and ground state", "method": {"name": "PBEsol", "program": "dft", "in_general": "The crystal is relaxed with density functional theory in a plane-wave PAW code, using PBEsol, a GGA functional, with spin. DFT starts from a learned potential's guess (PET-MAD or PET-OMat) where that lies near the starting structure, and from the starting structure too where the guess goes far. A few collinear magnetic orders are tried wherever a moment survives, and the relaxation keeps the starting symmetry unless such an order lowers it. All this is at 0 K, for perfectly ordered crystals, without zero-point energy, spin–orbit coupling, a Hubbard U or long-range dispersion forces."}, "values": {"volume_Å3_per_atom": 10.15, "density_g_per_cm3": 9.65, "formation_energy_eV_per_atom": -0.748, "band_gap_eV": 0.0, "magnetic_order": "none"}, "structure": {"cell": {"a": 4.957}, "sites": [["Lu", "4a", 0, 0, 0], ["H", "8c", 0.25, 0.25, 0.25]], "relaxed_in": "PBEsol", "starting_structure": "a measured one from the Crystallography Open Database", "before_relaxation": {"space_group": "Fm-3m", "cell": {"a": 5.033}, "sites": [["Lu", "4a", 0, 0, 0], ["H", "8c", 0.25, 0.25, 0.25]]}}, "measured": ["Measured at an unlisted temperature: a = 5.033 Å (Wyckoff, Crystal Structures, volume 1, 1963; COD 9009021). The relaxed volume is 4.5% smaller."], "notes_on_the_results": {"notes": ["Relaxed LuH₂: space group Fm-3m, 3 atoms in the primitive cell, 10.15 Å³ per atom, 9.65 g/cm³", "Neighbours: Lu has 8 H at 2.15 Å and 12 Lu at 3.51 Å [LuH₈ cube]. H has 4 Lu at 2.15 Å.", "Formation energy: −0.748 eV per atom, from hcp Lu (space group P6_3/mmc) and H₂ molecules.", "Magnetism: no moments. No lower state came from starting with parallel spins.", "Band gap (PBEsol): none, so it is a metal. The density of states at the Fermi level, averaged over about 0.1 eV, is 0.19 per eV per atom."]}, "run_times": {"this_calculation": ["PBEsol single point, 4 runs (3 atoms): from 3 s (10×10×10 k-mesh, spin-polarised, light settings) to 5 s (7×7×7 k-mesh, spin-polarised) on 4 vCPUs (Intel Xeon), summing to 14 s.", "PBEsol relaxation, 2 runs (3 atoms): 5 s (11×11×11 k-mesh, 6 steps) and 6 s (19×19×19 k-mesh, 4 steps) on 4 vCPUs (Intel Xeon).", "PBEsol single point with band energies (3 atoms, 11×11×11 k-mesh, bands at 232 k-points): 4 s on 4 vCPUs (Intel Xeon).", "Together these used 1.9 vCPU-minutes."]}}